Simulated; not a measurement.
{"formula": "TiF3", "space_group": "Cmmm", "property": "surface energy and band edges", "of": {"face": "(1 1 0)", "termination": "half a plane of F, with TiF2 at 1.97 Å beneath it as cut"}, "method": {"name": "r²SCAN+U (U = 1.4 eV on Ti) on a slab", "program": "dft"}, "notes": ["The cut leaves half of one plane on each side, and a face that ends in a whole plane can have very different values.", "The cut breaks 6.4 Ti–F (1.97 Å) bonds per nm², for the two new faces together.", "In the slab, the orbitals that have a U started from the crystal's own filling. The free atoms were slightly shaken. The outer ions' other fillings weren't searched, and one may lie lower.", "The slab is bare and stoichiometric. A learned potential (PET-OMat) chose its cut and starting positions, from which r²SCAN+U relaxed it.", "The remaining notes are on the crystal's structure and ground state.", "In our tests on five chlorides and bromides, the gap in r²SCAN with a U was up to 1.5 eV too narrow. We have tested no fluoride, whose gap may be several eV too narrow.", "r²SCAN+U can choose the wrong magnetic order, or give one to a crystal that really has none.", "A U can give moments to a compound with one d electron that really has none, as it does the metal SrVO₃, and VO₂, whose ions really pair.", "With a U, an order of the d orbitals can distort a crystal far more than it really does."], "caution": "Some of these results are doubtful; see the notes after them.", "values": {"surface_energy_J_per_m2": null, "ionisation_energy_eV": null, "electron_affinity_eV": null}, "structure": {"cell": {"a": 5.422, "b": 5.707, "c": 3.971}, "sites": [["Ti", "2a", 0, 0, 0], ["F", "2d", 0, 0, 0.5], ["F", "4e", 0.25, 0.25, 0]], "relaxed_in": "r²SCAN+U (U = 1.4 eV on Ti)", "starting_structure": "a calculated one from the Materials Project", "slab": {"atoms": 24, "thickness_A": 11.8, "surface_cell": {"a": 5.59, "b": 5.59, "gamma": 90.5}}}, "ground_state": {"method": "r²SCAN+U", "program": "dft", "energy_above_hull_meV_per_atom": 19, "magnetic_order": "antiferromagnetic"}, "notes_on_the_results": {"notes": ["Those differ slightly, which adds to the error of any difference between the runs, and can by itself fail a check.", "The slab, or the cell that it's set against, may not have kept the crystal's state of spins and orbitals. More than 3.5 Å below the face, neighbouring atoms move 0.5 Å against each other as the slab relaxes, so it may no longer be a piece of this crystal. So its figures are unreliable, and none is given as a value.", "The remaining notes are on the crystal's structure and ground state.", "The crystal's relaxation began in space group Pm-3m with 4 atoms in the primitive cell, and didn't keep that symmetry.", "The crystal lies 19 meV per atom above another structure of this formula, one from the Materials Project in space group C2/c."], "on_the_method": {"known_error": "None applies, since it gives no value."}}, "run_times": {"this_property": ["The learned potential PET-OMat, first guess at the structure, which DFT may not use (8 atoms): 7 s on 4 vCPUs (AMD EPYC).", "The learned potential PET-OMat, screening and relaxations of candidate slabs, 3 runs (at most 96 atoms): from 47 s (1 face) to 5.9 min (12 faces) on 16 vCPUs, summing to 7.8 min.", "r²SCAN+U relaxation in a fixed cell, 9 runs (spin-polarised): from 22 s (8 atoms, 112 k-points, 8 steps) to 29 min (40 atoms, 49 k-points, cell with vacuum, 12 steps) on 16 vCPUs, summing to 44 min.", "r²SCAN+U single point, 3 runs (8 atoms, spin-polarised): from 9 s (108 k-points) to 11 s (112 k-points) on 4 vCPUs (AMD EPYC), summing to 29 s.", "r²SCAN+U single point, 7 runs (spin-polarised): from 19 s (24 atoms, 16 k-points, cell with vacuum) to 26 min (40 atoms, 100 k-points, cell with vacuum) on 16 vCPUs, summing to 35 min.", "r²SCAN+U single point (40 atoms, 16 k-points, spin-polarised, cell with vacuum): 56 min on 16 vCPUs (AMD EPYC).", "r²SCAN+U relaxation in a fixed cell, with its SCF unconverged (24 atoms, 9 k-points, spin-polarised, cell with vacuum): 1.8 min on 16 vCPUs (AMD EPYC).", "r²SCAN+U relaxation in a fixed cell (24 atoms, 9 k-points, spin-polarised, cell with vacuum, 17 steps): 32 min on 16 vCPUs (AMD EPYC).", "r²SCAN+U single point with band energies (40 atoms, 100 k-points, bands at 38 k-points, spin-polarised, cell with vacuum): 5.3 min on 16 vCPUs (AMD EPYC).", "r²SCAN+U single point with band energies (8 atoms, 4×4×4 k-mesh, bands at 1 k-point, spin-polarised): 7 s on 4 vCPUs (AMD EPYC).", "HSE06 single point (8 atoms, 4×4×4 k-mesh, spin-polarised): 9 s on 16 vCPUs (AMD EPYC).", "Together these used 49 vCPU-hours.", "These runs were for 4 cuts of its faces together."]}}